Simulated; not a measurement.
{"material": "YRh4B4", "space_group": "P4_2/nmc (137)", "method": "Plane-wave PAW DFT in our DFT code, on a perfect, fully ordered crystal, which may really be disordered, or stable only at another pressure or temperature. The main method, r²SCAN, relaxed it at 0 K within its space group, and searched its primitive cell for a lower electronic or magnetic state. Its Fermi surface is in r²SCAN, PBEsol, LAK (the meta-GGA of Lebeda, Aschebrock and Kümmel), HSE06 and r²SCAN with spin–orbit coupling, all from that structure and any moments, with no further search. Spin–orbit coupling is left out unless it's named. The interpolated bands were cut into sheets at a row of energies, for a thermal mean at 295 K, and Chambers's formula was summed over the electrons' semiclassical orbits on them, without magnetic breakdown. Except in any section on phonons, the scattering isn't calculated. Every state is assumed to have either the same mean free path λ or the same relaxation time, whose size then cancels from the weak-field Hall coefficient. In r²SCAN, PBEsol, LAK, HSE06 and r²SCAN with spin–orbit coupling the sheets are the program's coarser ones, since the run with the usual ones failed. The Hall tensors for assumed scattering in r²SCAN, PBEsol, LAK, HSE06 and r²SCAN with spin–orbit coupling, at 295 K, and any bands' parts of them, come instead from further runs, in which our own code summed the weak-field limit of Chambers's formula over the sheets' triangles, with no orbits. Those sheets were cut at the usual accuracy, though in PBEsol and HSE06 without the program's optional refinement.", "definitions": "The Hall tensor R is that of E = (R B) × J, and is negative for electrons. Its mean is a third of its trace. The Hall density is 1/|eR|, from that mean, and counts the carriers only for a single round pocket. ρλ is the resistivity times an equal path, and its mean is that of the mean conductivity. The Hall mobility is the size of the mean R over the mean resistivity, so in an anisotropic metal it mixes directions. It's left out where the anisotropy is extreme, or puts it above the mobility for every choice of axes. The ballistic conductance is per area of the named plane. x lies along a, y in the plane of a and b, and z at right angles to both.", "tests": "Our tests, as shares of a Hall tensor's largest component (or of 0.5e-10 m³/C, if that is more), for assumed scattering: in the main method, finer meshes and sheets moved about 4,000 metals' tensors at 0 K by a median 0.3%, about one in 100 by over 10%, and the worst by 56%. Our own sum over the triangles stands in for the orbits where the usual sheets failed, where ρλ differs over tenfold between directions, or where the tensors at 0 and 295 K lie very far apart. In PBEsol, VASP with BoltzTraP2 repeated 131 cells of up to 8 atoms within a median 2.5% for equal paths and 5% for equal times, though a tenth were over about 20% off, and the worst 73%. The finer settings moved the mean transverse magnetoresistance at 100 T nm by a median 0.3% of itself and up to 20%, where it's over 0.001%. HSE06's k-mesh is twice as coarse as the others', and neither it nor the phonons' meshes were tested.", "lab_check": "Our Hall coefficients missed their lab check, which was fixed beforehand for equal paths. In 15 nonmagnetic compounds at room temperature, two of them silicides and none an aluminide, the main method's differed from the measured ones by a median 59%, with one sign wrong, and 5 of 14 elements' signs were wrong too. For equal times the compounds' differed by 57%, with no sign wrong. With the phonons' own scattering they differed by 39%, with no sign wrong, in the 14 that gave a value. Most of the measurements are of films or were read off figures, and three doubtful ones were left out. Other studies of three of our worst misses, which we looked for only afterwards, differ from those used by up to tenfold and lie nearer to ours, so these figures may overstate our errors up to twofold.", "doubts": ["Some of these results are doubtful; see the notes after them."], "with_the_phonons'_scattering": "Its phonons weren't calculated, so its stability is unchecked too.", "Hall_coefficient_at_295_K_for_assumed_scattering_1e-10_m3_C": {"r²SCAN": {"equal_mean_free_paths": {"field along a": -0.222, "field along c": -3.49, "mean": -1.31}, "equal_relaxation_times": {"field along a": -0.619, "field along c": -3.04, "mean": -1.43}}, "PBEsol": {"equal_mean_free_paths": {"field along a": -0.404, "field along c": -3.05, "mean": -1.29}, "equal_relaxation_times": {"field along a": -0.843, "field along c": -2.7, "mean": -1.46}}, "LAK": {"equal_mean_free_paths": {"field along a": -0.482, "field along c": -3.28, "mean": -1.42}, "equal_relaxation_times": {"field along a": -0.631, "field along c": -2.89, "mean": -1.39}}, "HSE06": {"equal_mean_free_paths": {"field along a": -0.292, "field along c": -3.78, "mean": -1.46}, "equal_relaxation_times": {"field along a": -1.16, "field along c": -3.42, "mean": -1.91}}, "r²SCAN with spin–orbit coupling": {"equal_mean_free_paths": {"field along a": -0.082, "field along c": -3.12, "mean": -1.09}, "equal_relaxation_times": {"field along a": -0.681, "field along c": -2.98, "mean": -1.45}}}, "its_mean_for_equal_paths": {"sign": "All 5 methods with a value have it negative, though they share that assumption.", "range_across_methods_1e-10_m3_C": 0.37, "as_percent_of_their_mean_size": 28.0}, "from_that_mean": {"r²SCAN": {"sign": "as of electrons", "Hall_density_1e22_per_cm3": 4.76, "Hall_density_per_atom": 0.553, "Hall_mobility_for_each_nm_of_path_cm2_V_s": 0.964}, "PBEsol": {"sign": "as of electrons", "Hall_density_1e22_per_cm3": 4.85, "Hall_density_per_atom": 0.564, "Hall_mobility_for_each_nm_of_path_cm2_V_s": 0.947}, "LAK": {"sign": "as of electrons", "Hall_density_1e22_per_cm3": 4.41, "Hall_density_per_atom": 0.512, "Hall_mobility_for_each_nm_of_path_cm2_V_s": 1.04}, "HSE06": {"sign": "as of electrons", "Hall_density_1e22_per_cm3": 4.29, "Hall_density_per_atom": 0.498, "Hall_mobility_for_each_nm_of_path_cm2_V_s": 1.04}, "r²SCAN with spin–orbit coupling": {"sign": "as of electrons", "Hall_density_1e22_per_cm3": 5.71, "Hall_density_per_atom": 0.663, "Hall_mobility_for_each_nm_of_path_cm2_V_s": 0.766}}, "by_band_in_r²SCAN_for_equal_paths": {"about": "The bands near the Fermi level, upwards in energy, but for those with next to no part. Two that a screw axis sticks together on a face of the zone count as one.", "bands": [{"percent_of_the_conductivity": 2.1, "part_of_the_mean_Hall_coefficient_1e-10_m3_C": 0.484}, {"percent_of_the_conductivity": 92.6, "part_of_the_mean_Hall_coefficient_1e-10_m3_C": -1.17}, {"percent_of_the_conductivity": 5.4, "part_of_the_mean_Hall_coefficient_1e-10_m3_C": -0.62}]}, "magnetoresistance": {"about": "The rise of the resistivity in a field, in % and to no finer than 0.001, for equal paths. It depends only on the field times the path. A mean is over fields and currents along x, y and z. These values have no lab check.", "transverse_mean": {"r²SCAN": {"100 T nm": 2.0, "1000 T nm": 40.0}, "PBEsol": {"100 T nm": 2.2, "1000 T nm": 42.0}, "LAK": {"100 T nm": 2.0, "1000 T nm": 39.0}, "HSE06": {"100 T nm": 1.8, "1000 T nm": 37.0}, "r²SCAN with spin–orbit coupling": {"100 T nm": 2.1, "1000 T nm": 46.0}}, "longitudinal_mean": {"r²SCAN": {"100 T nm": 1.1, "1000 T nm": 18.0}, "PBEsol": {"100 T nm": 1.1, "1000 T nm": 16.0}, "LAK": {"100 T nm": 1.1, "1000 T nm": 19.0}, "HSE06": {"100 T nm": 1.0, "1000 T nm": 18.0}, "r²SCAN with spin–orbit coupling": {"100 T nm": 0.84, "1000 T nm": 15.0}}, "in_r²SCAN_at_100_T_nm": {"field along x": {"current along x": 1.1, "current along y": 1.7, "current along z": 2.4}, "field along y": {"current along x": 1.7, "current along y": 1.1, "current along z": 2.4}, "field along z": {"current along x": 1.9, "current along y": 1.9, "current along z": 0.99}}}, "Fermi_surface": {"r²SCAN": {"rho_lambda_1e-16_ohm_m2": {"along a": 12.4, "along c": 16.7, "mean": 13.6}, "mean_speed_1e5_m_s": 3.93, "ballistic_conductance_1e15_S_m2": {"(001)": 0.435, "(100)": 0.577, "(110)": 0.547, "(101)": 0.572, "(111)": 0.562}}, "PBEsol": {"rho_lambda_1e-16_ohm_m2": {"along a": 12.1, "along c": 17.8, "mean": 13.6}, "mean_speed_1e5_m_s": 3.71, "ballistic_conductance_1e15_S_m2": {"(001)": 0.416, "(100)": 0.586, "(110)": 0.555, "(101)": 0.573, "(111)": 0.565}}, "LAK": {"rho_lambda_1e-16_ohm_m2": {"along a": 12.8, "along c": 15.8, "mean": 13.6}, "mean_speed_1e5_m_s": 3.93, "ballistic_conductance_1e15_S_m2": {"(001)": 0.453, "(100)": 0.564, "(110)": 0.539, "(101)": 0.57, "(111)": 0.559}}, "HSE06": {"rho_lambda_1e-16_ohm_m2": {"along a": 12.8, "along c": 17.2, "mean": 14.0}, "mean_speed_1e5_m_s": 4.51, "ballistic_conductance_1e15_S_m2": {"(001)": 0.424, "(100)": 0.56, "(110)": 0.536, "(101)": 0.554, "(111)": 0.55}}, "r²SCAN with spin–orbit coupling": {"rho_lambda_1e-16_ohm_m2": {"along a": 13.1, "along c": 17.6, "mean": 14.3}, "mean_speed_1e5_m_s": 3.79, "ballistic_conductance_1e15_S_m2": {"(001)": 0.411, "(100)": 0.549, "(110)": 0.519, "(101)": 0.545, "(111)": 0.534}}}, "at_0_K": {"Hall_coefficient_1e-10_m3_C": {"r²SCAN": {"equal_mean_free_paths": {"field along a": 0.893, "field along c": -4.17, "mean": -0.794}, "equal_relaxation_times": {"field along a": -0.263, "field along c": -3.28, "mean": -1.27}}}, "largest_change_of_a_component_with_finer_meshes_and_sheets_in_r²SCAN": {"equal_mean_free_paths": {"1e-10_m3_C": 0.003, "percent_of_the_largest_component": 0.1}, "equal_relaxation_times": {"1e-10_m3_C": 0.005, "percent_of_the_largest_component": 0.1}}}, "copper_calculated_likewise": {"Hall_coefficient_at_295_K_1e-10_m3_C": {"with_the_phonons'_scattering": {"r²SCAN": -0.399, "PBEsol": -0.389, "RPBE": -0.477}, "equal_mean_free_paths": {"r²SCAN": -0.357, "PBEsol": -0.358, "LAK": -0.35, "HSE06": -0.375}, "equal_relaxation_times": {"r²SCAN": -0.452, "PBEsol": -0.453, "LAK": -0.444, "HSE06": -0.472}}, "transverse_magnetoresistance_at_100_T_nm_percent": {"r²SCAN": 0.027, "PBEsol": 0.027, "LAK": 0.027, "HSE06": 0.028}}, "structure_in_r²SCAN": {"conventional_cell": {"lengths_A": [5.3092, 5.3092, 7.4151], "angles_deg": [90.0, 90.0, 90.0]}, "primitive_vectors_A": [[5.3092, 0.0, 0.0], [0.0, 5.3092, 0.0], [0.0, 0.0, 7.4151]], "fractional_sites": [["Y", 0.0, 0.0, 0.5], ["Y", 0.5, 0.5, 0.0], ["Rh", 0.5, 0.2515, 0.3546], ["Rh", 0.5, 0.7485, 0.3546], ["Rh", 0.2485, 0.0, 0.8546], ["Rh", 0.7515, 0.0, 0.8546], ["Rh", 0.0, 0.7515, 0.1454], ["Rh", 0.0, 0.2485, 0.1454], ["Rh", 0.2515, 0.5, 0.6454], ["Rh", 0.7485, 0.5, 0.6454], ["B", 0.5, 0.8298, 0.6502], ["B", 0.5, 0.1702, 0.6502], ["B", 0.6702, 0.0, 0.1502], ["B", 0.3298, 0.0, 0.1502], ["B", 0.0, 0.3298, 0.8498], ["B", 0.0, 0.6702, 0.8498], ["B", 0.8298, 0.5, 0.3498], ["B", 0.1702, 0.5, 0.3498]]}, "notes_on_the_results": {"doubts": ["In HSE06 the program warned of a possible lower state, with a gap or unpaired spins, though true metals can get that warning too. None was searched for."]}, "run_times": ["r²SCAN relaxation of the crystal, with a search for lower electronic states, in our DFT code (18 atoms): 127 s on 32 vCPUs (AMD EPYC).", "r²SCAN Fermi sheets at 295 K, with their orbits in a magnetic field, in our DFT code, in which at least one calculation stopped for want of memory: 156 s on 16 vCPUs (AMD EPYC 9755).", "r²SCAN Fermi sheets at 295 K, with their orbits in a magnetic field, in our DFT code (18 atoms): 57 s on 16 vCPUs (Intel Xeon).", "r²SCAN Fermi sheets at 0 K, with their orbits in a magnetic field, in our DFT code, 2 runs (18 atoms): 26 to 46 s each on 16 vCPUs (AMD EPYC).", "PBEsol Fermi sheets at 295 K, with their orbits in a magnetic field, in our DFT code, in which at least one calculation stopped for want of memory: 222 s on 16 vCPUs (AMD EPYC).", "PBEsol Fermi sheets at 295 K, with their orbits in a magnetic field, in our DFT code (18 atoms): 46 s on 16 vCPUs (AMD EPYC).", "LAK Fermi sheets at 295 K, with their orbits in a magnetic field, in our DFT code, in which at least one calculation stopped for want of memory: 145 s on 16 vCPUs (Intel Xeon).", "LAK Fermi sheets at 295 K, with their orbits in a magnetic field, in our DFT code (18 atoms): 110 s on 16 vCPUs (Intel Xeon).", "HSE06 Fermi sheets at 295 K, with their orbits in a magnetic field, in our DFT code, in which at least one calculation stopped for want of memory: 129 s on 16 vCPUs (AMD EPYC).", "HSE06 Fermi sheets at 295 K, with their orbits in a magnetic field, in our DFT code (18 atoms): 74 s on 16 vCPUs (AMD EPYC).", "r²SCAN with spin–orbit coupling Fermi sheets at 295 K, with their orbits in a magnetic field, in our DFT code, in which at least one calculation stopped for want of memory: 280 s on 16 vCPUs (AMD EPYC).", "r²SCAN with spin–orbit coupling Fermi sheets at 295 K, with their orbits in a magnetic field, in our DFT code (18 atoms): 366 s on 16 vCPUs (Intel Xeon).", "r²SCAN Fermi sheets at 295 K, for the sum over their triangles, in our DFT code (18 atoms): 199 s on 16 vCPUs (AMD EPYC).", "PBEsol Fermi sheets at 295 K, for the sum over their triangles, in our DFT code (18 atoms): 76 s on 16 vCPUs (Intel Xeon).", "LAK Fermi sheets at 295 K, for the sum over their triangles, in our DFT code, 2 runs (18 atoms): 73 to 150 s each on 16 vCPUs (AMD EPYC, Intel Xeon).", "HSE06 Fermi sheets at 295 K, for the sum over their triangles, in our DFT code (18 atoms): 306 s on 16 vCPUs (Intel Xeon).", "r²SCAN with spin–orbit coupling Fermi sheets at 295 K, for the sum over their triangles, in our DFT code, 2 runs (18 atoms): 287 to 995 s each on 16 vCPUs (Intel Xeon)."]}